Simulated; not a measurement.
{"formula": "SrBeAsH", "space_group": "P3m1", "property": "relaxed structure and formation energy", "method": {"name": "r²SCAN", "program": "dft", "known_error": "On compounds other than oxides and halides in our tests, it missed measured formation enthalpies by 0.06 eV per atom and volumes by 1.6% on average. Its competing phases and elements may have used any of our builds. Put on one zero, their energies agreed within 0.13 meV per atom in nine of ten, but about one magnetic run in fifty ended in another state."}, "notes": ["A learned potential took the relaxation's first steps, and DFT finished it. No distortion of lower symmetry was looked for, except any that an order of spins or orbitals brings, so the crystal may be unstable against one.", "The hull is built from a list of measured and predicted phases of these elements, in the same method. Most of those were relaxed by a learned potential and then loosely by DFT, which in a few left the potential's cell as it was.", "The formation energy leaves out zero-point energy, which matters with so much hydrogen.", "The formation energy is relative to fcc Sr (ferromagnetic in r²SCAN, unlike the real metal; the moments lower that metal by about 8 meV per Sr atom), hcp Be, black As (not its usual form) and H₂ molecules.", "Our list of phases has no other structure of this formula, so none was compared.", "The gap in r²SCAN is typically 20 to 30% too narrow, by our tests."], "values": {"formation_energy_eV_per_atom": -0.863, "energy_above_hull_meV_per_atom": 0, "cohesive_energy_eV_per_atom": 3.56, "band_gap_eV": 1.88, "gap_is_direct": false, "least_direct_gap_eV": 2.74, "density_g_per_cm3": 4.38, "volume_Å3_per_atom": 16.34, "magnetic_order": "none", "dimensions_of_bonding": 3, "is_polar": true, "nearest_neighbours_Å": {"Be–H": 1.46, "Be–As": 2.36, "Sr–H": 2.38}, "neighbours": {"Sr": "3 H at 2.38 Å, 3 Be at 3.08 Å and 3 As at 3.19 Å [3 more As at 3.42 Å]", "Be": "1 H at 1.46 Å and 3 As at 2.36 Å [BeHAs₃ tetrahedron, angles 102 to 116°]", "As": "3 Be at 2.36 Å and 3 Sr at 3.19 Å", "H": "1 Be at 1.46 Å and 3 Sr at 2.38 Å"}, "shortest_distances_of_other_pairs_Å": {"Sr–Sr": 4.0, "Be–Be": 4.0}, "lowest_mixture_of_other_formulas": [{"formula": "SrBeH4", "space_group": "Pnma", "share_of_atoms": 0.375, "formation_energy_eV_per_atom": -0.516, "structure_is_by_analogy": true}, {"formula": "Sr2BeAs2", "space_group": "Ibam", "share_of_atoms": 0.312, "formation_energy_eV_per_atom": -1.114, "structure_is_from": "our own calculations"}, {"formula": "SrBe2As2", "space_group": "I4/mmm", "share_of_atoms": 0.312, "formation_energy_eV_per_atom": -0.738, "structure_is_from": "OQMD"}], "energy_above_that_mixture_meV_per_atom": -91}, "structure": {"cell": {"a": 3.999, "c": 4.719}, "sites": [["Sr", "1a", 0, 0, 0], ["Be", "1b", "1/3", "2/3", 0.4327], ["As", "1c", "2/3", "1/3", 0.5339], ["H", "1b", "1/3", "2/3", 0.1236]], "relaxed_in": "r²SCAN", "before_relaxation": {"source": "a calculated one from the Alexandria database", "space_group": "P3m1", "cell": {"a": 4.009, "c": 4.73}, "sites": [["Sr", "1a", 0, 0, 0], ["Be", "1b", "1/3", "2/3", 0.4328], ["As", "1c", "2/3", "1/3", 0.5333], ["H", "1b", "1/3", "2/3", 0.122]]}}, "notes_on_the_results": {"notes": ["Through its 3 As and 3 H, Sr shares edges with 6 Sr and 3 Be, and corners with 6 Be. Through its 3 As and 1 H, Be shares edges with 3 Sr, and corners with 6 Sr and 6 Be (Be–As–Be 116°).", "The relaxed crystal is itself among the listed phases, one from Alexandria.", "No moments survive from a start with parallel spins.", "The band gap is indirect, from A to M. The least direct gap lies at M."]}, "run_times": {"relaxation_and_ground_state": ["The learned potential PET-MAD, first guess at the structure, which DFT may not use (4 atoms): 12 s on 4 vCPUs (AMD EPYC).", "r²SCAN single point, 2 runs (4 atoms): 6 s (144 k-points, spin-polarised) and 7 s (800 k-points) on 4 vCPUs.", "r²SCAN relaxation (4 atoms, 144 k-points, 6 steps): 6 s on 4 vCPUs (AMD EPYC).", "r²SCAN single point with band energies, 2 runs (4 atoms, 144 k-points): 5 s (bands at 21 k-points) and 6 s (bands at 117 k-points) on 4 vCPUs.", "Together these used 2.8 vCPU-minutes."]}}